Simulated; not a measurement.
{"formula": "Sr3BN3", "space_group": "P4/mmm", "property": "point defect", "of": {"defect": "interstitial B"}, "method": {"name": "r²SCAN supercell at one k-point, searched from several starting structures in PBEsol, relaxed in VASP, given its energies by single points in our DFT code, corrected for its size, and set against HSE06's band edges", "program": "VASP 6.6.1 for the supercells' structures, with our DFT code for their energies, our DFT code for the band edges and the permittivity, and pydefect 0.10.1 for the correction", "known_error": "This sort of defect wasn't checked systematically, but donors' levels deeper than 0.1 eV were 0.4 eV from measured ones on average, and anion vacancies' 0.6 eV; formation energies were 0.5 eV off for Schottky and Frenkel pairs, nearly all in halides, and a like calculation of neutral oxygen vacancies was 0.8 eV off. All those tests but the oxygen vacancies' had VASP's energies for the supercells, and not our DFT code's. The cells weren't relaxed again in our DFT code, which would usually change the energies only slightly."}, "notes": ["Only its likeliest places were calculated, so a lower one may have been missed. Only the nearest neighbours are listed, so longer bonds may be left out."], "caution": "Some of these results are doubtful; see the notes after them.", "values": {"host_band_gap_eV": 1.33, "stable_charges": [3, 2, 1, 0], "further_charges_may_be_stable": true, "transition_levels": [{"charges": "+3/+2", "above_valence_band_eV": 1.22, "below_conduction_band_eV": 0.11, "kind": "shallow donor"}, {"charges": "+2/+1", "above_valence_band_eV": 1.28, "below_conduction_band_eV": 0.05, "kind": "shallow donor"}, {"charges": "+1/0", "above_valence_band_eV": 1.31, "below_conduction_band_eV": 0.01, "kind": "shallow donor"}], "formation_energy_with_fermi_level_at_valence_band_top_eV": {"+3": -0.84, "+2": 0.37, "+1": 1.65, "0": 2.97}, "formation_energy_with_fermi_level_in_mid_gap_eV": 1.15, "growth_for_these_energies": {"favours_the_defect": "most", "chemical_potentials_from_elements_at_0_K_eV": {"B": -2.1}, "in_equilibrium_with": ["solid Sr₂N from the Materials Project", "solid Sr₃B₂N₄ from OQMD"]}, "opposite_growth": {"chemical_potentials_from_elements_at_0_K_eV": {"B": -3.15}, "in_equilibrium_with": ["N₂ gas at 1000 K and 1 bar", "solid Sr₂N from the Materials Project"], "adds_to_formation_energy_eV": 1.05}}, "structure": {"cell": {"a": 3.825, "c": 8.395}, "sites": [["Sr", "1a", 0, 0, 0], ["Sr", "2h", 0.5, 0.5, 0.2858], ["B", "1b", 0, 0, 0.5], ["N", "1c", 0.5, 0.5, 0], ["N", "2g", 0, 0, 0.3392]], "relaxed_in": "r²SCAN", "starting_structure": "a calculated one from the Open Quantum Materials Database"}, "ground_state": {"method": "r²SCAN", "program": "our DFT code", "energy_above_hull_meV_per_atom": 0, "magnetic_order": "none"}, "notes_on_the_results": {"notes": ["Charges from +3 to +1 were calculated, in a supercell of 56 atoms whose images lie 10.8 Å apart. There, at one mean-value k-point, away from Γ, VASP relaxed about 22 defect structures with PBEsol, and then, with r²SCAN, the best at each charge that the defect held. A relaxation stops, often at its first step in the second functional, once it is predicted to gain under 4 meV more in the first or 8 meV in the second, and that gain is counted. One that runs out of steps may have up to 50 meV left. The size correction (after Kumagai and Oba) uses a static permittivity of 17 to 21 by axis.", "Aligned by the mean electrostatic potential, HSE06's valence-band top lies 0.42 eV below r²SCAN's, and its conduction-band bottom 0.02 eV above r²SCAN's, whose gap is 0.89 eV with the supercell's settings. Unless it is said below, a deep level stays put while those edges move, so its depth changes by that edge's shift.", "The formation energies and levels are from single points in our DFT code with r²SCAN, at the same k-point, on the structures that VASP relaxed: the perfect cell's and the defect's at charges of +3, +2 and +1. The elements' energies are our DFT code's too, as the chemical potentials are. The structures, the spins, the orbitals that decide which states count and the band masses are VASP's. So are r²SCAN's own gap and band edges above.", "The level (+3/+2) is shallow: no deeper state of its electron was found by a search that began in PBEsol, and a hydrogen-like model with a calculated band mass of 0.33 free-electron masses binds it by roughly 0.11 eV. The level (+2/+1) is shallow: no deeper state of its electron was found by a search that began in PBEsol, and a hydrogen-like model with a calculated band mass of 0.33 free-electron masses binds it by roughly 0.049 eV. The level (+1/0) is shallow: no supercell had that charge, and a hydrogen-like model with a calculated band mass of 0.33 free-electron masses binds it by roughly 0.012 eV.", "At a charge of +3, it has 2 N at 1.34 Å.", "From its element at 0 K, whatever else that would form, it costs 2.10 eV less.", "No run was made at a charge of 0, so a deeper state there isn't ruled out. No run was made at a negative charge, since the search stops where PBEsol shows no level of the defect's own for more electrons, so such a state isn't ruled out.", "N₂ is taken as no richer than at 1000 K and 1 bar, and all else is at 0 K. With the Fermi level less than 0.28 eV above the valence-band top its energy is below zero, so it would form until it had pushed the Fermi level back.", "The search started with this B in the crystal's open spaces, in a bond, and sharing a site with an atom of each element, though the outermost charges may have begun only in the open spaces. Where that left a charge with several likely forms, r²SCAN relaxed each, and chose among them. A lower form that none of the starts leads to isn't ruled out.", "The remaining notes are on the crystal's structure and ground state.", "At its size, the gap in r²SCAN is typically 20 to 40% too narrow, by our tests, and can be under half the real one."]}, "run_times": {"this_property": ["Our DFT code, r²SCAN single point (7 atoms, 72 k-points): 6 s on 4 vCPUs (Intel Xeon).", "Our DFT code, HSE06 single point (7 atoms, 128 k-points): 18 s on 16 vCPUs (Intel Xeon).", "Our DFT code, r²SCAN single point with band energies (7 atoms, 144 k-points, bands at 4 k-points): 8 s on 4 vCPUs (Intel Xeon).", "Our DFT code, r²SCAN DFPT Γ-point phonons, permittivity and Born charges with their ground state (7 atoms, 192 k-points, 605-point k-mesh for the density and further k-points of its own for the field's response): 23 s on 16 vCPUs (AMD EPYC).", "pydefect, finite-size charge corrections, 28 runs: 2 to 4 s each on 4 vCPUs, summing to 80 s.", "Our DFT code, r²SCAN single point, 4 runs (1 k-point): from 20 s (57 atoms, charged cell) to 44 s (56 atoms) on 4 vCPUs (Intel Xeon), summing to 1.9 min.", "Its runs, timed or not, include those on the perfect crystal, and any on an element, but not those behind its hull of competing phases."]}}